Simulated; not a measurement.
{"molecule": "NbCl4(NHMe)", "what": "The cross section and rate for the ionisation of tetrachloro(methylamido)niobium by electrons, with its polarisability, in the gas", "formula": "CH4Cl4NNb", "ligands": {"NHMe": "methylamido"}, "about": "Each species is calculated as one molecule in vacuum, in its lowest form found. Molecules are chosen to fill series, and some have never been made.", "series": ["The ions of NbCl4X, in the gas"], "method": {"structure": "The lowest form found of the neutral, a singlet, from starts that the learned potential OrbMol-v2 proposed. It was relaxed in ωB97X-D3(BJ), in PySCF.", "cross_section": "The binary-encounter-Bethe (BEB) model of Kim and Rudd (Phys. Rev. A 50, 3954), a formula with no fitted constant, on the binding and kinetic energies of Hartree–Fock orbitals from PySCF 2.15.1. Those are in def2-TZVP. The level with the largest share (96%) of the orbital that ωB97X-D3(BJ)'s ion lacks is moved to ωB97M-V's vertical ionisation energy, as is any that lies above that, and the others keep Hartree–Fock's energies, which are often too deep. The rates depend strongly on those levels, so they're rougher than the peak. It's the total over all the ions that a collision gives, but leaves out excitation followed by autoionisation. Orbitals of like energies are listed together. Atoms beyond Ne have that basis uncontracted, and SBKJC core potentials, after Huo and Kim (Chem. Phys. Lett. 319, 576). Ionisation from those cores is left out.", "on_G₀W₀'s_levels": "The same sum, on ωB97X-D3(BJ)'s orbitals in that basis, with their binding energies from PySCF's G₀W₀ (density-fitted, by analytic continuation), and with no level moved. Each estimates a band of the photoelectron spectrum, without spin–orbit coupling, though beyond about 20 eV a real band often breaks up into satellites. Levels that DFT puts deeper than 40 eV only keep DFT's energies, and are marked so. A level's make-up is Löwdin's, in the free atoms' orbitals.", "dipole_and_polarisability": "ωB97M-V without its VV10 term, in PySCF, with all electrons in x2c-TZVPPall and diffuse functions. The polarisability is the electronic part alone, from the dipole in small static fields."}, "checks_against_measurements": ["On 1 measured peak cross section of a transition metal's compound, BEB on Hartree–Fock's levels is off by 0.30 Å² (2.0%), but that is too few to judge. BEB on G₀W₀'s levels is off by 9.7%.", "The rates, and the cross sections away from the peak, aren't checked.", "On 23 measured first photoelectron bands of transition metals' compounds (mostly closed shells), G₀W₀ is off by a mean of 0.25 eV (2.6%) and at most 0.7 eV, which passes the limit of 5% that was set beforehand. Their deeper levels aren't checked.", "On 16 measured polarisabilities (of hydrides, halides, three metallocenes and OsO4), ωB97M-V is off by a mean of 0.31 Å³ (3.6%), which passes the limit of 6% that was set beforehand, as do its trends. It had no case like this one, so this counts as unchecked."], "vertical_ionisation_energy_eV": {"ωB97M-V": 10.06, "PBE0-D3(BJ)": 9.81, "r²SCAN-D4": 9.64, "B2GP-PLYP-D3(BJ)": 10.03, "CCSD(T)": 10.14}, "Hartree–Fock_orbitals_[binding_eV,kinetic_eV,electrons]": [[11.5, 37.3, 2, "moved to the ionisation energy"], [12.0, 25.7, 2], [12.2, 25.5, 2], [12.6, 24.6, 4], [13.2, 27.1, 2], [13.5, 24.1, 4], [14.2, 22.7, 2], [14.7, 22.0, 2], [14.9, 27.6, 2], [15.0, 33.2, 2], [15.2, 25.3, 2], [15.7, 27.4, 2], [17.1, 27.7, 2], [17.1, 38.6, 2], [19.1, 34.0, 2], [25.4, 39.4, 2], [29.4, 16.2, 6], [30.0, 15.2, 2], [32.7, 49.0, 2], [50.6, 45.6, 6], [80.2, 31.3, 2], [307.1, 435.9, 2], [424.7, 601.9, 2]], "BEB_cross_section_Å²": {"12 eV": 0.237, "15 eV": 2.0, "20 eV": 6.88, "30 eV": 13.6, "50 eV": 19.2, "70 eV": 20.4, "100 eV": 19.9, "200 eV": 15.7, "500 eV": 9.17, "1000 eV": 5.54}, "its_peak": {"eV": 74, "Å²": 20.4}, "BEB_rate_coefficient_for_Maxwellian_electrons_m³_per_s": {"kT = 2 eV": {"value": 3e-16, "with_the_methods'_highest_and_lowest_ionisation_energies": [2.9e-16, 3.3e-16]}, "kT = 3 eV": {"value": 3e-15, "with_the_methods'_highest_and_lowest_ionisation_energies": [3e-15, 3.2e-15]}, "kT = 5 eV": {"value": 2.3e-14, "with_the_methods'_highest_and_lowest_ionisation_energies": [2.3e-14, 2.4e-14]}, "kT = 10 eV": {"value": 1.3e-13, "with_the_methods'_highest_and_lowest_ionisation_energies": [1.3e-13, 1.4e-13]}}, "on_G₀W₀'s_levels": {"G₀W₀_levels_[binding_eV,kinetic_eV,electrons,make-up]": [[10.4, 38.3, 2, "54% N 2p, 29% Cl 3p"], [11.0, 26.0, 2, "98% Cl 3p"], [11.3, 25.8, 2, "99% Cl 3p"], [11.6, 25.0, 4, "96% Cl 3p"], [12.1, 27.9, 2, "87% Cl 3p"], [12.3, 23.6, 2, "89% Cl 3p"], [12.4, 26.2, 2, "80% Cl 3p"], [12.9, 23.3, 2, "85% Cl 3p"], [13.4, 27.4, 2, "67% Cl 3p, 22% Nb 4d"], [13.5, 24.0, 2, "71% Cl 3p, 25% Nb 4d"], [13.7, 33.0, 2, "25% C 2p, 23% H 1s"], [13.8, 26.2, 2, "78% Cl 3p"], [14.1, 28.0, 2, "67% Cl 3p, 21% Nb 4d"], [15.6, 39.0, 2, "38% N 2p, 32% C 2p"], [15.7, 28.2, 2, "48% C 2p, 24% H 1s"], [17.3, 34.5, 2, "42% N 2p, 24% C 2p"], [22.5, 40.6, 2, "33% H 1s, 32% C 2s"], [24.6, 16.3, 6, "92% Cl 3s"], [25.1, 15.3, 2, "82% Cl 3s"], [27.9, 49.5, 2, "50% N 2s"], [44.8, 45.4, 6, "97% Nb 4p", "DFT's"], [70.2, 31.3, 2, "97% Nb 4s", "DFT's"], [281.0, 435.5, 2, "99% C 1s", "DFT's"], [393.4, 601.4, 2, "100% N 1s", "DFT's"]], "BEB_cross_section_Å²": {"12 eV": 0.465, "15 eV": 3.48, "20 eV": 9.29, "30 eV": 16.9, "50 eV": 22.8, "70 eV": 23.8, "100 eV": 22.9, "200 eV": 17.8, "500 eV": 10.3, "1000 eV": 6.2}, "its_peak": {"eV": 70, "Å²": 23.8}, "BEB_rate_coefficient_for_Maxwellian_electrons_m³_per_s": {"kT = 2 eV": 4.7e-16, "kT = 3 eV": 4.5e-15, "kT = 5 eV": 3.2e-14, "kT = 10 eV": 1.7e-13}, "agreement": "Its first level, at 10.40 eV, is 3% above ωB97M-V's vertical ionisation energy. Its peak is 17% above that on Hartree–Fock's levels, and its rate at kT = 3 eV is 47% above theirs."}, "in_ωB97M-V": {"dipole_moment_D": 3.31, "mean_polarisability_Å³": 19.0}, "atoms_in_ωB97X-D3(BJ)_Å": "Nb 0.000 0.000 0.000; Cl -1.505 1.650 -0.477; Cl -1.618 -1.642 -0.307; Cl 1.729 1.526 0.115; Cl 0.465 -0.766 2.100; C 2.206 -0.509 -2.148; N 0.943 -0.801 -1.469; H 3.041 -0.570 -1.450; H 2.360 -1.235 -2.949; H 2.188 0.493 -2.578; H 0.464 -1.599 -1.862", "run_times": ["ωB97X-D3(BJ) relaxations of a neutral species, with its vibrations, and its single points in four functionals and with spin–orbit coupling, and its ions at that structure, its Hartree–Fock orbitals and its dipole in small fields, in PySCF (11 atoms): 1,526 s on 8 vCPUs (Intel Xeon).", "ωB97X-D3(BJ) single points of a neutral and its cation, with the neutral's Hartree–Fock orbitals and G0W0 levels, in PySCF (11 atoms): 112 s on 8 vCPUs (Intel Xeon)."]}